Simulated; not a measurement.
{"formula": "MgAuGa", "space_group": "P-62m", "property": "Seebeck coefficient against doping and temperature", "of": {"carriers": "electrons"}, "method": {"name": "Boltzmann equation at a constant relaxation time, on r²SCAN's bands with spin–orbit coupling", "program": "The DFT code and BoltzTraP2 26.3.1", "known_error": "In our tests on six undoped semimetals at 300 K, it had the wrong sign in four, and missed the measured coefficients by 9 to 177 μV/K. In later tests with the DFT code on ScAs and WSi₂, whose bands overlap by over 1 eV, it had the right signs, and missed their small coefficients by up to 7 μV/K. Our only test on a doped crystal whose bands overlap by over 0.1 eV in r²SCAN was Cu₃SbSe₄, which is really a semiconductor, and there it missed measured coefficients by up to 340 μV/K."}, "notes": ["Each mass is that of one parabolic band with as many electrons and the same conductivity or Seebeck coefficient. Those are of the electrons alone, and count the undoped crystal's own among them.", "The values without an axis are for grains of all orientations side by side.", "While one sign of carrier conducts, the coefficient depends on how the relaxation time changes with energy, and not on its length. The second set of values has scattering in proportion to the density of states, which in doped crystals missed measurements by more, nearly always falling short, and sometimes had the wrong sign. Among undoped semimetals it had the measured sign in CoSi, NbP, NbAs, TaAs and ScAs, but on r²SCAN's bands not in Fe₂VAl.", "Doping only moves the Fermi level in the static crystal's bands, which is crude at 10²¹ per cm³. Phonon drag and polarons are left out, and whether the crystal can be so doped or so heated isn't calculated."], "caution": "Some of these results are doubtful; see the notes after them.", "values": {"seebeck_coefficient_microvolt_per_K": null}, "structure": {"cell": {"a": 7.362, "c": 3.391}, "sites": [["Mg", "3f", 0.3824, 0, 0], ["Au", "1a", 0, 0, 0], ["Au", "2d", "1/3", "2/3", 0.5], ["Ga", "3g", 0.7177, 0, 0.5]], "relaxed_in": "r²SCAN", "starting_structure": "a measured one from the Crystallography Open Database"}, "ground_state": {"method": "r²SCAN", "program": "dft", "energy_above_hull_meV_per_atom": 0, "magnetic_order": "none"}, "notes_on_the_results": {"notes": ["The interpolation misses further points by about 13 meV, which is more than our check allows. So the figures are only a guide, and aren't counted as this crystal's values.", "The undoped crystal's own electrons and holes change the coefficient by 10 μV/K or more up to 10²¹ per cm³ at 300 K, up to 10²¹ at 600 K and up to 10²¹ at 900 K, and the second set's often at heavier doping and lower temperature too. Those values hang on the overlap, and on giving electrons and holes the same relaxation time. r²SCAN can close a real gap.", "The bands have an overlap of 3.02 eV, against an overlap of 3.08 eV without spin–orbit coupling. A narrow gap or an overlap can change much with the method, and these results with it.", "Within 0.3 eV of their bottom, the conduction bands have minima at A (one valley), at A (one valley, 0.19 eV higher) and at A (one valley, 0.28 eV higher). Valleys with a barrier of under 15 meV between them count as one.", "BoltzTraP2 interpolated the bands from 670 k-points that symmetry leaves distinct, and misses further points in and around the overlap by about 13 meV.", "If the real crystal has a gap, even HSE06 may leave it too narrow or closed, since the structure was relaxed without one, which can move the bonds that set it.", "The undoped values hang on the overlap, and the coefficient above all on the assumption that electrons and holes have the same relaxation time.", "The highest power factor is sought among the dopings of 10¹⁷ to 10²¹ per cm³ that give the coefficient the carriers' own sign, and leave the Fermi level within 0.5 eV of the overlap. At 600 and 900 K it is still rising at one of those limits. At 300, 600 and 900 K its coefficient is under 100 μV/K in size, so the carriers' own conduction of heat would leave a poor thermoelectric."]}, "run_times": {"this_property": ["r²SCAN+SOC single point with band energies, 4 runs (9 atoms, 432 k-points): from 29 s (bands at 30 k-points) to 82 s (bands at 254 k-points) on 16 vCPUs (AMD EPYC), summing to 4.2 min.", "BoltzTraP2, band interpolation and Boltzmann transport (9 atoms, 22 bands, 670 irreducible k-points): 53 s on 4 vCPUs (AMD EPYC).", "BoltzTraP2, band interpolation and search for valleys (9 atoms, 22 bands, 670 irreducible k-points): 35 s on 4 vCPUs (AMD EPYC).", "Together these used 73 vCPU-minutes."]}}